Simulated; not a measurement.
{"formula": "Sr2Pt4In3Bi", "space_group": "P-4m2", "property": "relaxed structure and formation energy", "method": {"name": "r²SCAN", "program": "dft", "known_error": "On alloys and other crystals with few anions or none in our tests, it missed measured formation enthalpies by 0.05 eV per atom and volumes by 1.5% on average. Its competing phases and elements may have used any of our builds. Put on one zero, their energies agreed within 0.13 meV per atom in nine of ten, but about one magnetic run in fifty ended in another state."}, "notes": ["A learned potential took the relaxation's first steps, and DFT finished it. No distortion of lower symmetry was looked for, except any that an order of spins or orbitals brings, so the crystal may be unstable against one.", "The values with spin–orbit coupling rest on a further run, with no atom moved. All the others leave it out. In our tests on four compounds of Pb, formation energies lay 0.12 eV per atom below measured enthalpies on average without the coupling, and 0.03 below with it.", "The hull is built from a list of measured and predicted phases of these elements, in the same method. Most of those were relaxed by a learned potential and then loosely by DFT, which in a few left the potential's cell as it was.", "In our tests the cohesive energies of 22 transition metals missed by 0.4 eV per atom on average, and a compound carries its elements' errors in proportion.", "Without spin–orbit coupling, which lowers free atoms of Tl, Pb, Bi and Po, the cohesive energy is too high.", "The states at the Fermi level are averaged over about 0.1 eV.", "A label such as Pt1 counts that element's sites, in the structure's order.", "Our list of phases has no other structure of this formula, so none was compared."], "values": {"formation_energy_eV_per_atom": -0.746, "energy_above_hull_meV_per_atom": 60, "cohesive_energy_eV_per_atom": 4.32, "band_gap_eV": 0.0, "states_at_fermi_level_per_eV_per_atom": 0.38, "unenhanced_sommerfeld_coefficient_mJ_per_K2_per_mol_of_atoms": 0.9, "density_g_per_cm3": 10.44, "volume_Å3_per_atom": 24.0, "magnetic_order": "none", "formation_energy_with_spin_orbit_eV_per_atom": -0.698, "band_gap_with_spin_orbit_eV": 0.0, "states_at_fermi_level_with_spin_orbit_per_eV_per_atom": 0.4, "dimensions_of_bonding": 3, "is_polar": false, "nearest_neighbours_Å": {"Pt–In": 2.64, "Pt–Bi": 2.76, "Sr–Pt": 3.42}, "neighbours": {"Sr": "8 Pt (4 at 3.42 and 4 at 3.67 Å), 7 In (4 at 3.59, 1 at 3.68 and 2 at 3.69 Å) and 2 Bi at 3.69 Å", "Pt1 and Pt2": "4 In at 2.69 Å, 4 Pt at 3.38 Å and 4 Sr at 3.42 Å", "Pt3": "3 In (1 at 2.64 and 2 at 2.76 Å), 2 Bi at 2.76 Å and 4 Sr at 3.67 Å", "In1": "4 Pt at 2.76 Å, 4 Bi at 3.38 Å and 4 Sr at 3.69 Å [distorted cuboctahedron]", "In2": "5 Pt (1 at 2.64 and 4 at 2.69 Å) and 5 Sr (4 at 3.59 and 1 at 3.68 Å)", "Bi": "4 Pt at 2.76 Å, 4 In at 3.38 Å and 4 Sr at 3.69 Å [distorted cuboctahedron]"}, "lowest_mixture_of_other_formulas": [{"formula": "PtIn", "space_group": "P6_3/mmc", "share_of_atoms": 0.489, "formation_energy_eV_per_atom": -0.626, "structure_is_from": "OQMD"}, {"formula": "Sr11InBi9", "space_group": "Iba2", "share_of_atoms": 0.233, "formation_energy_eV_per_atom": -1.081, "structure_is_by_analogy": true}, {"formula": "SrPt2", "space_group": "Fd-3m", "share_of_atoms": 0.167, "formation_energy_eV_per_atom": -0.946, "structure_is_from": "the Materials Project"}, {"formula": "SrPt2In2", "space_group": "P2_1/m", "share_of_atoms": 0.111, "formation_energy_eV_per_atom": -0.813, "structure_is_from": "Alexandria"}], "energy_above_that_mixture_meV_per_atom": 60}, "structure": {"cell": {"a": 4.781, "c": 10.499}, "sites": [["Sr", "2g", 0, 0.5, 0.2327], ["Pt", "1a", 0, 0, 0], ["Pt", "1b", 0.5, 0.5, 0], ["Pt", "2g", 0, 0.5, 0.6306], ["In", "1c", 0.5, 0.5, 0.5], ["In", "2g", 0, 0.5, 0.8824], ["Bi", "1d", 0, 0, 0.5]], "relaxed_in": "r²SCAN", "before_relaxation": {"source": "a calculated one from the Alexandria database", "space_group": "P-4m2", "cell": {"a": 4.83, "c": 10.565}, "sites": [["Sr", "2g", 0, 0.5, 0.2309], ["Pt", "1a", 0, 0, 0], ["Pt", "1b", 0.5, 0.5, 0], ["Pt", "2g", 0, 0.5, 0.6308], ["In", "1c", 0.5, 0.5, 0.5], ["In", "2g", 0, 0.5, 0.8826], ["Bi", "1d", 0, 0, 0.5]]}}, "notes_on_the_results": {"notes": ["The formation energy is relative to fcc Sr (ferromagnetic in r²SCAN, unlike the real metal; the moments lower that metal by about 8 meV per Sr atom), fcc Pt, tetragonal In and rhombohedral Bi.", "No lower state came from starting with parallel or opposed spins."]}, "run_times": {"relaxation_and_ground_state": ["The learned potential PET-MAD, first guess at the structure, which DFT may not use (10 atoms): 16 s on 4 vCPUs (AMD EPYC).", "r²SCAN single point, 8 runs: from 14 s (10 atoms, 128 k-points, light settings) to 52 s (20 atoms, 64 k-points, spin-polarised, light settings) on 4 vCPUs (AMD EPYC), summing to 3.5 min.", "r²SCAN single point (20 atoms, 64 k-points, spin-polarised, light settings): 19 s on 16 vCPUs (AMD EPYC).", "r²SCAN relaxation (10 atoms, 192 k-points, 4 steps): 16 s on 16 vCPUs (AMD EPYC).", "r²SCAN single point with band energies (10 atoms, 192 k-points, bands at 121 k-points): 18 s on 16 vCPUs (AMD EPYC).", "r²SCAN single point with density of states (10 atoms, 72 k-points, 576-point k-mesh for the density of states): 31 s on 4 vCPUs (AMD EPYC).", "r²SCAN+SOC single point with density of states (10 atoms, 72 k-points, 576-point k-mesh for the density of states): 29 s on 16 vCPUs (AMD EPYC).", "Together these used 39 vCPU-minutes."]}}